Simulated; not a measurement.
{"fragment": "(CH3)3CNH2", "formula": "C4H11N", "covered_by": "Me-amd*, 4 in the cell, or 2.5 a nm²", "abbreviations": {"Me-amd": "N,N'-dimethylacetamidinate, C4H9N2"}, "face": "Ir(111)", "about": "Part of a network of reactions for the thermal atomic layer deposition of Ir on itself. The slab was cut from the crystal at rev-vdW-DF2's lattice (a = 3.859 Å), and is 11.1 Å thick, with its lowest 67% of atoms held. In rev-vdW-DF2's tests of this slab with Cl, CO and an adatom, a finer k-mesh than the energies' moved an energy of adsorption by up to 0.02 eV (1.0%), a wider cell (where the site was the same) by 0.05 eV (2.3%), and more held layers by 0.06 eV (2.9%), where the percentages are of those energies' mean size.", "method": "Plane-wave PAW DFT in our DFT code. rev-vdW-DF2 made the structures and vibrations, from starts that learned potentials proposed, and r²SCAN+rVV10, optB88-vdW and RPBE are single points on those structures. optB88-vdW is close kin to rev-vdW-DF2, so their agreement shows little. RPBE has no dispersion, so it binds large fragments too weakly, to the slab and to each other. A star marks what is adsorbed. Energies are electronic, with no zero-point energy unless they say so. PET-MAD ran with D3 dispersion. The slab is Ir150, with its lowest 100 atoms held, in a cell of 1.61 nm² by 30 Å, with a dipole correction. Its k-mesh is 2×2 shifted for structures and 3×3 shifted for energies, which are extrapolated from a Gaussian smearing of 0.2 eV. Each energy had a search for lower electronic states. rev-vdW-DF2's also tested for a magnet, and the other methods have spin only where it found one. In a bond or a structure the slab's atoms are marked (s) and the layer's (l), and z is from the slab's highest atom under the layer alone. Atoms count as bonded within 1.22 times the sum of their covalent radii plus 0.1 Å, and hollows of different stacking aren't told apart. Wavenumbers are with the slab held still, so by the reduced mass the stretch of a bond to one of its atoms is too low, by up to about half where that atom is much the lighter. The layer is held still too, so the stretch of a heavy atom's bond to one of its light atoms can be several times too low. The layer's copies are spectators, and whatever the equation names is added to them. Every structure has that same count, which stay whole on the slab but are arranged anew, and its energy is taken against the layer alone, as its own search arranged it, which needn't be the lowest way. What is added can squeeze the spectators into the rest of a small cell, which can cost more than on a wide face at this coverage. Only a metal atom that is added, bare or in a complex, may bond to spectators, and not if one of its ligands is their like. Any other bond to one counts as another species, and so as another step. Whether such a layer would form, or last at a process's temperature, isn't tested here.", "the_layer_alone_in_rev-vdW-DF2": {"copies_by_their_bonds": {"N to 1 Ir (×2)": 4}}, "known_errors": ["Against 9 binding energies of H, O and small molecules on Ru, Rh and Ir, derived from measurements, the mean absolute error was 0.33 eV (29% of the mean size) in rev-vdW-DF2, 0.49 (43%) in r²SCAN+rVV10, 0.33 (29%) in optB88-vdW and 0.29 (25%) in RPBE. In rev-vdW-DF2, all of them were too strong. RPBE's error is mostly that of NH₃ and two alkanes, which it binds too weakly or not at all. In rev-vdW-DF2, 7 differences between them of over 0.2 eV (0.61 on average) were 25% off, and 100% had the right sign. So rev-vdW-DF2 missed our pass mark (0.2 eV and 25%, with differences under 50% off and 85% right in sign). Trends between faces are barely tested. No measured case had a halogen, a precursor or a large ligand, or was on Mo or a compound.", "That check is of clean faces. Among spectators only two values were checked, water's binding among O on Ru and CO's barrier to burning among O on Rh (with 0.44 of a layer, against the measured 0.5), and the mean absolute error was 0.18 eV (20% of the mean size) in rev-vdW-DF2, 0.33 (37%) in r²SCAN+rVV10, 0.18 (21%) in optB88-vdW and 0.27 (30%) in RPBE. These are too few for a pass.", "A lower arrangement may exist. A fragment that is no step's reactant has seldom had such a start.", "Of 161 random states and tops on covered faces, a search twice as long from another seed found one lower by over 0.1 eV for 29 (18%), by 1.12 eV at most, and only a higher one for 25. It found one for 1 of the 2 that had none.", "In 14 random cases with no spin in the narrower cells, VASP's r²SCAN+rVV10 gave the saddles' heights over their two ends within 0.008 eV of this program's on average (1.0% of their mean size), and 0.04 eV at worst."], "search": "The learned potential PET-MAD relaxed 73 starts, and then 32 changes to the lowest. Another learned potential relaxed the lowest again. DFT relaxed 3 of the proposed structures.", "reaction": "(CH3)3CNH2(g) → (CH3)3CNH2*", "its_energy_eV": {"covered": {"rev-vdW-DF2": -1.0, "r²SCAN+rVV10": -1.25, "optB88-vdW": -1.16, "RPBE": 0.89, "range": "2.14 eV, 199% of their mean size (0.25 eV without RPBE)", "signs": "differ, but only by RPBE's"}, "clean": {"rev-vdW-DF2": -1.57, "r²SCAN+rVV10": -1.83, "optB88-vdW": -1.62, "RPBE": -0.43}}, "rise_from_the_clean_face_eV": {"rev-vdW-DF2": 0.57, "r²SCAN+rVV10": 0.58, "optB88-vdW": 0.46, "RPBE": 1.31, "range": "0.85 eV, 116% of their mean size (0.12 eV without RPBE)", "signs": "agree"}, "in_rev-vdW-DF2": {"bonded": "N to 1 Ir", "bonded_on_the_clean_face": "N to 1 Ir", "bonds_to_the_slab_Å": {"N14–Ir(s)": [2.18]}, "own_bonds_Å": {"C1–C5": 1.52, "C5–C6": 1.54, "C5–C10": 1.52, "C5–N14": 1.5}, "bader_charge_e": 0.15, "bader_charges_e": {"C1": 0.0, "C5": 0.33, "C6": 0.01, "C10": 0.0, "N14": -0.96}, "work_function_eV": {"the_layer_alone": 3.1, "with_it": 2.88}, "wavenumbers_cm-1": "79 102 107 148 156 224 246 286 299 345 372 430 444 561 681 750 868 915 925 935 1003 1014 1124 1150 1176 1246 1321 1339 1351 1370 1408 1414 1418 1429 1447 1452 1565 2881 2888 2925 2962 2967 2992 2993 3002 3015 3169 3317", "to_the_nearest_spectators_Å": ["H15–N(l) 1.90", "H4–H(l) 2.32", "H13–C(l) 2.57"], "structure_Å": "C1 0.00 0.00 3.25; H2 0.24 -0.62 2.37; H3 0.28 -0.55 4.17; H4 0.62 0.91 3.19; C5 -1.48 0.36 3.29; C6 -1.78 1.14 4.59; H7 -2.83 1.49 4.61; H8 -1.12 2.02 4.68; H9 -1.61 0.50 5.47; C10 -2.38 -0.86 3.22; H11 -2.19 -1.44 2.30; H12 -2.21 -1.51 4.10; H13 -3.44 -0.55 3.21; N14 -1.79 1.30 2.16; H15 -1.21 2.14 2.30; H16 -2.77 1.60 2.25; Ir(s) -1.63 1.21 -0.01; N(l) -0.48 3.89 2.06; H(l) 2.86 0.70 3.74; C(l) -5.22 -2.33 2.69"}, "notes": ["Some of the clean face's values are from a cell of another width."], "run_times": ["a search for a fragment's layers with the learned potential PET-MAD (270 atoms): 10,262 s on 16 vCPUs (AMD EPYC).", "anneals by molecular dynamics, and relaxations with a learned potential, and not DFT (210 atoms): 48 s on one shared H100.", "relaxations with a learned potential, and not DFT, 2 runs (210 to 226 atoms): 1 to 3 s each on one shared H100.", "rev-vdW-DF2 relaxation of a slab in our DFT code, 7 runs (210 to 226 atoms): 426 to 1,123 s each on 16 vCPUs (AMD EPYC, Intel Xeon).", "rev-vdW-DF2 single point on a slab in our DFT code, with a search for lower electronic states, 2 runs (210 to 226 atoms): 993 to 1,086 s each on 32 vCPUs (AMD EPYC, Intel Xeon).", "a search for a fragment's poses with the learned potential PET-MAD (166 atoms): 1,036 s on 16 vCPUs (AMD EPYC).", "a search for a fragment's poses among spectators with the learned potential PET-MAD (226 atoms): 1,932 s on 16 vCPUs (AMD EPYC).", "r²SCAN+rVV10 single point on a slab in our DFT code, with a search for lower electronic states, 2 runs (210 to 226 atoms): 384 to 612 s each on 32 vCPUs (AMD EPYC, Intel Xeon).", "optB88-vdW single point on a slab in our DFT code, with a search for lower electronic states, 2 runs (210 to 226 atoms): 145 to 194 s each on 32 vCPUs (AMD EPYC, Intel Xeon).", "RPBE single point on a slab in our DFT code, with a search for lower electronic states, 2 runs (210 to 226 atoms): 136 to 217 s each on 32 vCPUs (AMD EPYC, Intel Xeon).", "rev-vdW-DF2 single point on a slab in our DFT code, with a search for lower electronic states (210 atoms): 254 s on 16 vCPUs (Intel Xeon).", "rev-vdW-DF2 force constants of an adsorbate by finite differences in our DFT code, 3 runs (226 atoms): 1,569 to 8,375 s each on 16 vCPUs (AMD EPYC, Intel Xeon)."]}